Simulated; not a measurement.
{"formula": "Fe12GaSi3", "space_group": "R-3m", "property": "electric field gradients and quadrupole couplings", "method": {"name": "r²SCAN", "program": "dft", "known_error": "In our tests on 74 crystals, none a known magnet or with a U, 83 quadrupole couplings lay typically 10% from the measured ones, but small ones can be far off, and in four salts with nearly degenerate d orbitals Fe's Mössbauer splittings were mostly 1.6 to 3 times too large."}, "notes": ["The gradients are for atoms at rest. Vzz is the tensor's principal value of largest size. A coupling is the size of eQVzz/h, for the isotope's tabulated quadrupole moment Q (Stone, IAEA, INDC(NDS)-0833, 2021). A site's number counts its element's sites in the structure's order.", "The gradients are those of the magnetic state, whose order, uneven filling of the orbitals or slight distortion can give a site a gradient or an asymmetry that the structure's symmetry forbids. Where it makes a site's atoms differ, the largest is given. An NQR line leaves out the hyperfine field of that order, which would split it.", "The remaining notes are on the crystal's structure and ground state.", "r²SCAN puts the magnetic metals Cr, Fe and Co too low in energy beside many of their compounds, so one that has been made can seem unstable, most of all where that element is among its competing phases.", "r²SCAN can give a metal moments that are too large, or that the real one lacks, and can choose the wrong order."], "values": {"sites": {"Fe1": {"Vzz_1e21_V_per_m2": 0.96, "asymmetry": 0.0}, "Fe2": {"Vzz_1e21_V_per_m2": -0.23, "asymmetry": 0.0}, "Fe3": {"Vzz_1e21_V_per_m2": -0.05, "asymmetry": 0.0}, "Fe4": {"Vzz_1e21_V_per_m2": 0.28, "asymmetry": 0.0}, "Fe5": {"Vzz_1e21_V_per_m2": 0.78, "asymmetry": 0.0}, "Fe6": {"Vzz_1e21_V_per_m2": -0.16, "asymmetry": 0.0}, "Ga": {"Vzz_1e21_V_per_m2": 0.25, "asymmetry": 0.0, "Vzz_axis": "along c (towards a neighbouring Fe)", "isotope": "69Ga", "quadrupole_coupling_size_MHz": 1.02, "highest_NQR_line_MHz": 0.512}, "Si1": {"Vzz_1e21_V_per_m2": -0.08, "asymmetry": 0.0}, "Si2": {"Vzz_1e21_V_per_m2": -0.19, "asymmetry": 0.0}}}, "structure": {"cell": {"a": 4.005, "c": 39.329}, "sites": [["Fe", "6c", 0, 0, 0.0636], ["Fe", "6c", 0, 0, 0.1256], ["Fe", "6c", 0, 0, 0.1871], ["Fe", "6c", 0, 0, 0.3108], ["Fe", "6c", 0, 0, 0.3757], ["Fe", "6c", 0, 0, 0.438], ["Ga", "3a", 0, 0, 0], ["Si", "3b", 0, 0, 0.5], ["Si", "6c", 0, 0, 0.2487]], "relaxed_in": "r²SCAN", "starting_structure": "a calculated one, made by putting other elements into a structure from the Materials Project or the Crystallography Open Database and relaxing it with the learned potential PET-OMat"}, "ground_state": {"method": "r²SCAN", "program": "dft", "energy_above_hull_meV_per_atom": 33, "magnetic_order": "ferromagnetic"}, "notes_on_the_results": {"notes": ["By Löwdin's projections, Ga's p orbital along the axis of Vzz holds 1.00 electrons, and the two across it 0.99 each on average. These counts move charge from anions to cations, so they compare only between sites with like neighbours, and to about 0.03 electron. In our tests an imbalance of under 0.2 electron followed the gradient poorly.", "At Fe1, Fe2, Fe3, Fe4, Fe5, Fe6, Si1 and Si2, a coarser mesh of k-points may change the gradient by up to a quarter, or by 0.04 × 10²¹ V/m² where it is small."]}, "run_times": {"this_property": ["r²SCAN single point with electric field gradients, 2 runs (16 atoms, spin-polarised): 51 s (432 k-points) and 56 s (1,024 k-points) on 16 vCPUs (AMD EPYC).", "r²SCAN single point (16 atoms, 1,352 k-points, spin-polarised): 1.9 min on 16 vCPUs (AMD EPYC).", "Together these used 59 vCPU-minutes."]}}